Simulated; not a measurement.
{"formula": "FeTe", "space_group": "P4/nmm", "property": "formation and cohesive energy", "units": {"formation energy": "eV per atom", "cohesive energy": "eV per atom"}, "notes": ["These energies are for 0 K, without zero-point motion, and without spin–orbit coupling unless their method names it.", "The starting structure is a calculated one from the Materials Project, with 4 atoms in the primitive cell.", "Real crystals have extra Fe between the layers, as in Fe₁.₀₅Te. It is left out here.", "Each ground state has the lowest of a few collinear magnetic orders, which needn't be the real crystal's.", "A method without structure_from relaxed the crystal itself. Its time sums all of its runs on this crystal, with any search of magnetic orders. A method with structure_from starts from that ground state, whose runs its time leaves out, and so does one with relaxed_again_from, which then relaxes the crystal by its own method. Runs on elements and free atoms, which many crystals share, are mostly left out too. Machines differ, so like runs' times can differ severalfold. K-points are counted before symmetry."], "notes_on_several_methods": [{"methods": ["LDA", "AM05", "BLYP", "PBE", "PBEsol", "revPBE", "RPBE", "BEEF-vdW", "optB88-vdW", "PBE+D3", "rev-vdW-DF2", "revPBE+D3", "rVV10", "vdW-DF-cx", "vdW-DF2", "vdW-DF3-opt2", "MS2", "revTPSS"], "note": "The ground state's runs didn't search the filling of the open d or f shell, so a state of lower energy, perhaps with a gap, may have been missed."}], "caution": "Some of these results are doubtful; see the notes after them.", "calculated": {"the local density approximation": [{"method": "LDA", "program": "our DFT code", "notes": ["Its PAW files were made for PBE, and in tests two programs' LDA formation energies typically differed by 0.01 eV per atom, and by 0.02 in oxides."], "values": {"formation energy": 0.014}, "magnetic_order": "antiferromagnetic", "vCPU_hours": 0.81, "longest_run": "Our DFT code, LDA single point (16 atoms, 128 k-points, spin-polarised, light settings): 29 s on 4 vCPUs (AMD EPYC)"}], "GGAs": [{"method": "AM05", "program": "VASP 6.6.1", "values": {"formation energy": -0.02}, "magnetic_order": "antiferromagnetic", "notes_on_the_results": {"notes": ["Its formation energy is from hcp Fe (space group P6_3/mmc, antiferromagnetic in AM05, unlike the real metal; AM05 puts this form 46 meV per atom lower than bcc Fe) and trigonal Te (space group P3_121)."]}}, {"method": "BLYP", "program": "our DFT code", "caution": "Some of these results are doubtful; see the notes after them.", "values": {"formation energy": -0.107}, "magnetic_order": "antiferromagnetic", "vCPU_hours": 3.5, "longest_run": "Our DFT code, BLYP relaxation (16 atoms, 60 k-points, spin-polarised, 18 steps): 1.8 min on 16 vCPUs (AMD EPYC)", "notes_on_the_results": {"notes": ["Its relaxation moved far from the starting structure, so its bonding may differ from the real crystal's."]}}, {"method": "PBE", "program": "our DFT code", "values": {"formation energy": -0.066}, "magnetic_order": "antiferromagnetic", "vCPU_hours": 1.5, "longest_run": "Our DFT code, PBE single point with band energies (8 atoms, 448 k-points, bands at 337 k-points, spin-polarised): 23 s on 16 vCPUs (AMD EPYC)"}, {"method": "PBEsol", "program": "our DFT code", "values": {"formation energy": -0.032}, "magnetic_order": "ferromagnetic", "vCPU_hours": 0.53, "longest_run": "Our DFT code, PBEsol relaxation (8 atoms, 504 k-points, spin-polarised, 6 steps): 24 s on 16 vCPUs (AMD EPYC)", "notes_on_the_results": {"notes": ["Its formation energy is from hcp Fe (space group P6_3/mmc, antiferromagnetic in PBEsol, unlike the real metal; PBEsol puts this form 37 meV per atom lower than bcc Fe) and trigonal Te (space group P3_121)."]}}, {"method": "revPBE", "program": "our DFT code", "caution": "Some of these results are doubtful; see the notes after them.", "values": {"formation energy": -0.1}, "magnetic_order": "antiferromagnetic", "vCPU_hours": 2.4, "longest_run": "Our DFT code, revPBE relaxation (8 atoms, 330 k-points, spin-polarised, 12 steps): 59 s on 16 vCPUs (AMD EPYC)"}, {"method": "RPBE", "program": "our DFT code", "caution": "Some of these results are doubtful; see the notes after them.", "values": {"formation energy": -0.099}, "magnetic_order": "antiferromagnetic", "vCPU_hours": 2.3, "longest_run": "Our DFT code, RPBE relaxation (8 atoms, 150 k-points, spin-polarised, 22 steps): 74 s on 16 vCPUs (Intel Xeon)"}], "GGAs with dispersion forces": [{"method": "BEEF-vdW", "program": "VASP 6.6.1", "values": {"formation energy": -0.059}, "magnetic_order": "antiferromagnetic"}, {"method": "optB88-vdW", "program": "VASP 6.6.1", "values": {"formation energy": -0.042}, "magnetic_order": "antiferromagnetic"}, {"method": "PBE+D3", "program": "our DFT code", "values": {"formation energy": -0.051}, "magnetic_order": "ferromagnetic", "vCPU_hours": 1.3, "longest_run": "Our DFT code, PBE+D3 relaxation (8 atoms, 512 k-points, spin-polarised, 5 steps): 57 s on 16 vCPUs (Intel Xeon)"}, {"method": "rev-vdW-DF2", "program": "VASP 6.6.1", "values": {"formation energy": -0.029}, "magnetic_order": "ferromagnetic"}, {"method": "revPBE+D3", "program": "our DFT code", "values": {"formation energy": -0.056}, "magnetic_order": "ferromagnetic", "vCPU_hours": 1.1, "longest_run": "Our DFT code, revPBE+D3 relaxation (8 atoms, 2,048 k-points, spin-polarised, 5 steps): 45 s on 16 vCPUs (AMD EPYC)"}, {"method": "rVV10", "program": "VASP 6.6.1", "values": {"formation energy": 0.011}, "magnetic_order": "antiferromagnetic"}, {"method": "vdW-DF-cx", "program": "VASP 6.6.1", "values": {"formation energy": -0.026}, "magnetic_order": "ferromagnetic, undecided"}, {"method": "vdW-DF2", "program": "VASP 6.6.1", "values": {"formation energy": -0.039}, "magnetic_order": "antiferromagnetic"}, {"method": "vdW-DF3-opt2", "program": "VASP 6.6.1", "values": {"formation energy": -0.031}, "magnetic_order": "ferromagnetic"}], "meta-GGAs": [{"method": "LAK", "program": "VASP 6.6.1", "values": {"formation energy": -0.115}, "magnetic_order": "antiferromagnetic"}, {"method": "MS2", "program": "VASP 6.6.1", "notes": ["In our tests on magnetic metals, MS2's runs in VASP on one structure settled in states up to 0.17 eV per atom apart."], "values": {"formation energy": -0.124}, "magnetic_order": "ferromagnetic, undecided"}, {"method": "revTPSS", "program": "VASP 6.6.1", "notes": ["In our tests this functional took one or more elements, which it isn't run on, to energies that seem too low by over 0.1 eV per atom. A compound could do the same."], "values": {"formation energy": -0.048}, "magnetic_order": "ferromagnetic, undecided"}, {"method": "r²SCAN", "program": "our DFT code", "caution": "Some of these results are doubtful; see the notes after them.", "values": {"formation energy": -0.134, "cohesive energy": 3.6}, "magnetic_order": "antiferromagnetic", "vCPU_hours": 2.5, "longest_run": "Our DFT code, r²SCAN relaxation (16 atoms, 108 k-points, spin-polarised, 11 steps): 78 s on 16 vCPUs (Intel Xeon)"}, {"method": "r²SCAN", "program": "VASP 6.6.1", "caution": "Some of these results are doubtful; see the notes after them.", "values": {"formation energy": -0.135, "cohesive energy": 3.6}, "magnetic_order": "antiferromagnetic"}, {"method": "r²SCAN+D3", "program": "our DFT code", "caution": "Some of these results are doubtful; see the notes after them.", "values": {"formation energy": -0.15}, "magnetic_order": "antiferromagnetic", "vCPU_hours": 3.1, "longest_run": "Our DFT code, r²SCAN+D3 relaxation (8 atoms, 200 k-points, spin-polarised, 25 steps): 3.4 min on 16 vCPUs (AMD EPYC)", "notes_on_the_results": {"notes": ["D3's coefficients change steeply with this crystal's size, which may have given it a false cell, energy, modulus or magnetic order."]}}, {"method": "r²SCAN+D4", "program": "our DFT code", "values": {"formation energy": -0.144}, "magnetic_order": "antiferromagnetic", "vCPU_hours": 2.4, "longest_run": "Our DFT code, r²SCAN+D4 relaxation (8 atoms, 200 k-points, spin-polarised, 12 steps): 2.0 min on 16 vCPUs (AMD EPYC)"}, {"method": "r²SCAN+rVV10", "program": "our DFT code", "values": {"formation energy": -0.103, "cohesive energy": 3.82}, "magnetic_order": "antiferromagnetic", "vCPU_hours": 1.8, "H100_GPU_hours": 0.01, "longest_run": "Our DFT code, r²SCAN+rVV10 relaxation (8 atoms, 200 k-points, spin-polarised, 9 steps): 79 s on 4 vCPUs (Intel Xeon 6975P-C)"}, {"method": "r²SCAN+rVV10, corrected for spin–orbit coupling", "program": "our DFT code", "structure_from": "r²SCAN+rVV10", "spin_orbit_shift_from": {"formation energy": "r²SCAN+rVV10+SOC in our DFT code"}, "values": {"formation energy": -0.095}, "vCPU_hours": 0.27, "longest_run": "Our DFT code, r²SCAN+rVV10+SOC single point with band energies (8 atoms, 72 k-points, bands at 11 k-points): 4.0 min on 4 vCPUs (Intel Xeon Platinum 8488C)"}, {"method": "r²SCAN, corrected for spin–orbit coupling", "program": "our DFT code", "structure_from": "r²SCAN", "spin_orbit_shift_from": {"formation energy": "r²SCAN+SOC in our DFT code"}, "caution": "Some of these results are doubtful; see the notes after them.", "values": {"formation energy": -0.126}, "vCPU_hours": 0.14, "longest_run": "Our DFT code, r²SCAN+SOC single point with band energies (8 atoms, 72 k-points, bands at 11 k-points): 31 s on 16 vCPUs (AMD EPYC)"}], "hybrid functionals": [{"method": "B3LYP", "program": "our DFT code", "caution": "Some of these results are doubtful; see the notes after them.", "values": {"formation energy": -0.345}, "magnetic_order": "antiferromagnetic", "vCPU_hours": 33, "longest_run": "Our DFT code, B3LYP relaxation (4 atoms, 128 k-points, spin-polarised, 22 steps): 72 min on 16 vCPUs (AMD EPYC)"}, {"method": "HSE06+D3", "program": "our DFT code", "caution": "Some of these results are doubtful; see the notes after them.", "values": {"formation energy": -0.361}, "magnetic_order": "antiferromagnetic", "vCPU_hours": 17, "H100_GPU_hours": 0.0074, "longest_run": "Our DFT code, HSE06+D3 relaxation (8 atoms, 64 k-points, spin-polarised, 12 steps): 28 min on 16 vCPUs (Intel Xeon)", "notes_on_the_results": {"notes": ["D3's coefficients change steeply with this crystal's size, which may have given it a false cell, energy, modulus or magnetic order."]}}, {"method": "HSEsol", "program": "our DFT code", "caution": "Some of these results are doubtful; see the notes after them.", "values": {"formation energy": -0.254}, "magnetic_order": "antiferromagnetic", "vCPU_hours": 17, "longest_run": "Our DFT code, HSEsol relaxation (8 atoms, 64 k-points, spin-polarised, 7 steps): 36 min on 16 vCPUs (AMD EPYC)", "notes_on_the_results": {"notes": ["Its relaxed structure has space group Cmme, to within 0.1 Å."]}}, {"method": "PBE0", "program": "our DFT code", "caution": "Some of these results are doubtful; see the notes after them.", "values": {"formation energy": -0.358}, "magnetic_order": "antiferromagnetic", "vCPU_hours": 27, "longest_run": "Our DFT code, PBE0 relaxation (8 atoms, 64 k-points, spin-polarised, 12 steps): 67 min on 16 vCPUs (AMD EPYC)", "notes_on_the_results": {"notes": ["Its relaxed structure has space group Aem2."]}}, {"method": "r²SCAN0", "program": "our DFT code", "caution": "Some of these results are doubtful; see the notes after them.", "values": {"formation energy": -0.465}, "magnetic_order": "antiferromagnetic", "vCPU_hours": 31, "longest_run": "Our DFT code, r²SCAN0 relaxation (8 atoms, 64 k-points, spin-polarised, 11 steps): 58 min on 16 vCPUs (AMD EPYC)", "notes_on_the_results": {"notes": ["Its relaxed structure has space group Aem2."]}}, {"method": "r²SCANh", "program": "our DFT code", "caution": "Some of these results are doubtful; see the notes after them.", "values": {"formation energy": -0.245}, "magnetic_order": "antiferromagnetic", "vCPU_hours": 7.4, "longest_run": "Our DFT code, r²SCANh relaxation (4 atoms, 128 k-points, spin-polarised, 6 steps): 8.2 min on 16 vCPUs (AMD EPYC)"}]}, "without_a_value": [{"methods": ["SCAN in VASP"], "why": "Our set-up doesn't run it."}, {"methods": ["optB86b-vdW in VASP"], "why": "It ran, and gave no value of this that we count. Its report says: Elemental Fe couldn't be calculated in optB86b-vdW, so there is no formation energy."}, {"methods": ["PBE+U in our DFT code"], "why": "It ran, and gave no value of this that we count."}, {"methods": ["OFR2 in VASP"], "why": "It gave no result. The electrons did not reach self-consistency."}], "notes_on_the_results": {"notes_on_several_methods": [{"methods": ["BLYP", "revPBE", "RPBE", "r²SCAN", "r²SCAN, corrected for spin–orbit coupling", "B3LYP", "HSEsol", "PBE0", "r²SCAN0", "r²SCANh"], "note": "Its layers, chains or molecules are all but unbound in this functional, so its volume probably depends on where the relaxation stopped."}, {"methods": ["PBE", "revPBE", "RPBE", "BEEF-vdW", "vdW-DF2"], "note": "Its relaxed structure has space group P2_1/m."}, {"methods": ["LAK", "r²SCAN", "r²SCAN+D3", "r²SCAN+D4", "r²SCAN+rVV10", "r²SCAN+rVV10, corrected for spin–orbit coupling", "r²SCAN, corrected for spin–orbit coupling", "B3LYP", "HSE06+D3", "r²SCANh"], "note": "Its relaxed structure has space group Cmme."}]}}